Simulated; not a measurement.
{"formula": "La2Pd4AuSn3", "space_group": "P-4m2", "property": "orbital make-up of the electronic states", "method": {"name": "r²SCAN, with Löwdin's projections of the states", "program": "our DFT code", "known_error": "In our tests on 61 crystals, our DFT code and VASP agreed within 0.05 eV on a centre and 1 point on a share nine times in ten, but another choice of orbitals often changes a share by 10 to 60% of itself, and typically moves a centre by 0.1 eV, or by 0.3 for an early metal's d and 0.7 for a metal's p."}, "notes": ["Our DFT code projects the states on free atoms' orbitals, made orthogonal by Löwdin's method, and our own script averages over energy, so counts and shares are approximate.", "A shell's centre is the mean energy of the middle 80% of its filled states, over all its element's atoms, and its marks are the means around their 10% and 90% points. Its count includes its share of the bonds, so a formally empty shell has one too.", "Energies are from the Fermi level, and states are counted down to −12 eV, or −17 for La 5d, Sn 5s and Sn 5p. A shell may have gaps between its marks, so its centre is a mean and needn't be a level. Weight in a distant band can pull a mark far out, and the centre too.", "Densities of states are of both spins, and are converged to about 5%, except beside narrow peaks and in dips. Those at the Fermi level are averaged over about 0.1 eV, so beside a steep edge they take in its tail.", "The rest of the states lies in shells that aren't named, such as most elements' outer s, or in no orbital, as between the atoms. Most metals' empty p shells aren't projected on, so their neighbours' counts and shares take in part of that weight.", "The d shell of La is wide enough to take in part of the neighbours' states, so its weight in the filled states and at the Fermi level can be too high.", "The f shell of La is empty in the free atom, so its count is mixed in from other states, and its weight in the filled states and at the Fermi level depends much on the projection.", "These states are calculated without spin–orbit coupling, which would split Au 5d and Sn 5p."], "values": {"filled_shells": {"La 5d": {"electrons_per_atom": 2.0, "centre_eV": -2.27, "lower_mark_eV": -6.5, "upper_mark_eV": -0.2}, "La 4f": {"electrons_per_atom": 0.2, "centre_eV": -1.72, "lower_mark_eV": -4.6, "upper_mark_eV": -0.2}, "Pd 4d": {"electrons_per_atom": 9.3, "centre_eV": -3.19, "lower_mark_eV": -4.7, "upper_mark_eV": -1.8}, "Au 5d": {"electrons_per_atom": 9.7, "centre_eV": -4.48, "lower_mark_eV": -5.3, "upper_mark_eV": -2.2}, "Sn 5s": {"electrons_per_atom": 1.4, "centre_eV": -7.7, "lower_mark_eV": -8.8, "upper_mark_eV": -2.5}, "Sn 5p": {"electrons_per_atom": 2.8, "centre_eV": -2.76, "lower_mark_eV": -5.0, "upper_mark_eV": -0.4}}, "states_at_the_fermi_level_per_eV_per_atom": 0.6, "mean_states_per_eV_per_atom_in_ranges_from_the_fermi_level": {"−1.5 to 0 eV": 0.54, "−0.3 to 0 eV": 0.58, "0 to 0.3 eV": 0.51, "0 to 1.5 eV": 0.51}, "shares_at_the_fermi_level_percent": {"Sn 5p": 33, "La 5d": 30, "Pd 4d": 19, "La 4f": 3, "Sn 5s": 3, "Au 5d": 2, "the rest": 9}, "states_at_the_fermi_level_per_eV_per_atom_of_its_element": {"La 5d": 0.9, "La 4f": 0.1, "Pd 4d": 0.29, "Au 5d": 0.14, "Sn 5s": 0.052, "Sn 5p": 0.67}}, "structure": {"cell": {"a": 4.562, "c": 10.754}, "sites": [["La", "2g", 0, 0.5, 0.2571], ["Pd", "1a", 0, 0, 0], ["Pd", "1b", 0.5, 0.5, 0], ["Pd", "2g", 0, 0.5, 0.6345], ["Au", "1c", 0.5, 0.5, 0.5], ["Sn", "1d", 0, 0, 0.5], ["Sn", "2g", 0, 0.5, 0.8745]], "relaxed_in": "r²SCAN", "starting_structure": "a calculated one from the Alexandria database"}, "ground_state": {"method": "r²SCAN", "program": "our DFT code", "energy_above_hull_meV_per_atom": 35, "magnetic_order": "none"}, "notes_on_the_results": {"notes": ["Within 1.5 eV of the Fermi level the density of states, per eV and atom and averaged over about 0.1 eV, is highest (0.67) at −0.70 eV. Within 1.5 eV of the Fermi level it is lowest (0.40) at −1.15 eV."]}, "run_times": {"this_property": ["Our DFT code, r²SCAN single point with density of states (10 atoms, 256 k-points, 1,350-point k-mesh for the density of states): 43 s on 16 vCPUs (AMD EPYC)."]}}